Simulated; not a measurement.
{"material": "amorphous SiO₂/largely crystalline HfO₂ with an oxide layer of 75% Sn and 25% La", "family": "dipole layers between amorphous silica and largely crystalline hafnia", "design": {"dopant": "Sn", "codopant": "La", "share": 25}, "added_cations_1e14_per_cm2": {"La": 1.81, "Sn": 5.44}, "method": "Learned potentials made this structure. NEP89 quenched the two films, and PET-MAD relaxed them, and then, with every mass set to 25 u, melted the middle of the stack at 5000 K, held it at 3200 K for 4.5 ps, cooled it to 1400 K in 9 ps and then to 100 K, and relaxed it. r²SCAN at 500 eV (PAW, Γ point, dipole correction) then relaxed it for up to 12 steps, towards 0.12 eV/Å. Atoms tagged 0 stayed where the potentials put them, and those tagged 2 moved as one body. The undoped stacks' and crystalline oxides' values were calculated beforehand in the DFT code, with the same PAW files. A threshold shift is the vacuum step of a blank, which is the same stack with a layer of HfO₂, less this stack's.", "check_against_measurements": "This method missed its check: for six elements, differences between mean shifts were 0.32 V off, where 0.25 was allowed and predicting no change gives 0.44. That supports a large change's direction, and not its size. The other quantities are unchecked. No measured shift was compared for Sn.", "limits": "There is no silicon channel, gate metal or fixed charge, and the layer was put at the interface by hand. The potentials have no explicit long-range electrostatics. PET-MAD's energies favour large dipoles more than r²SCAN's do, so it probably exaggerates differences between layers. The slab's free faces can set its gap. The melt's height is fixed by an assumed volume for each oxide, which the added thickness mostly repeats.", "note": "This is one small glass. Its step scatters from glass to glass by 0.6 to 1.2 V, depending on the layer, so only the mean of many is a prediction. A state's shares are as the DFT code divides it among the atoms, and another division would give other shares.", "zero_of_the_shifts": "The blank only adds HfO₂ to HfO₂, which should shift nothing, yet its vacuum step lies 0.26 ± 0.05 V from that of the stack with no layer, for an unknown cause. So the zero of these shifts is unsure by about that much, and those from the blank were mostly more negative than the measured ones. This layer's mean shift is negative from the blank and positive from the stack with no layer, so the calculation doesn't show which way it moves a threshold.", "threshold_shift_of_all_cells_V": {"mean": -0.218, "standard_error": 0.074, "cells": 124, "mean_from_the_stack_with_no_layer": 0.048}, "r2SCAN": {"vacuum_step_hafnia_less_silica_eV": -1.581, "slab_gap_eV": 3.01, "highest_filled_state_shares": {"Si": 0.0, "O": 0.95, "Hf": 0.05, "La": 0.0, "Sn": 0.0}, "lowest_empty_state_shares": {"Si": 0.01, "O": 0.56, "Hf": 0.08, "La": 0.01, "Sn": 0.34}, "threshold_shift_V": 0.176, "largest_force_left_eV_per_angstrom": 0.09, "dopants": {"La": {"effective_coordination_number": 4.61, "oxygen_bond_angstrom": 2.427, "share_of_its_oxygens_on_Si": 0.33, "share_of_its_oxygens_on_Hf": 0.67}, "Sn": {"effective_coordination_number": 4.91, "oxygen_bond_angstrom": 2.019, "share_of_its_oxygens_on_Si": 0.31, "share_of_its_oxygens_on_Hf": 0.65}}, "Si_O_Si_bridges": 42, "oxygens_on_one_Si": 12, "O_O_bonds": 0}, "structure_from_the_learned_potentials": {"cell_angstrom": [10.5, 10.5, 29.0], "elements": "Si O Si O O Si Si O Si O O O O Si O Si O O O O Si O Si O O Si Si Si O O O O Si O O Si O O O Si O O O Si O Si O O O O O O O Si Si O O O O O O O Si Si Si O Si O O Si O O O Hf O O O Hf Hf O Hf O O O O O O O O O O Hf O O O Hf O O O Hf O O O O O Hf O O O Hf O Hf O Hf Hf O Hf O O O O O Hf Hf O Hf Hf O O O Hf O Hf Hf O O Hf O O O Hf O Hf Hf O O O La O Sn O O O Sn O O O La Sn O Sn Sn Sn O O O O", "tags": "00001100011011111111101000011110101011010100110101001100111000000000110012211121221212212221111111212211222122122122121112221111221221122122211111111111111111111111111", "positions_angstrom": [[4.75, 7.036, 8.481], [2.42, 5.132, 5.735], [0.911, 1.338, 6.0], [9.968, 1.146, 5.231], [7.87, 0.374, 11.939], [7.437, 5.74, 9.146], [4.015, 5.354, 6.112], [6.361, 6.863, 8.691], [9.177, 10.267, 5.664], [10.198, 8.36, 9.517], [4.743, 9.255, 10.257], [8.077, 5.046, 7.833], [0.558, 3.02, 12.018], [4.404, 1.803, 10.979], [4.939, 3.311, 11.157], [9.087, 7.779, 10.522], [2.311, 4.321, 10.449], [9.772, 7.492, 11.991], [4.581, 1.256, 9.448], [2.179, 8.666, 9.422], [1.333, 4.641, 9.209], [4.184, 5.686, 7.721], [3.413, 8.324, 10.436], [8.884, 2.545, 7.945], [4.571, 6.675, 5.324], [6.017, 2.934, 6.087], [1.333, 4.062, 6.328], [6.508, 3.466, 14.376], [3.075, 8.113, 12.008], [5.133, 5.928, 11.963], [5.167, 0.825, 12.066], [9.097, 10.41, 7.304], [9.82, 3.735, 11.222], [2.568, 8.235, 5.343], [2.848, 1.917, 11.437], [8.727, 3.839, 6.972], [7.727, 8.613, 10.52], [7.051, 0.997, 9.601], [7.56, 3.459, 5.883], [9.388, 6.291, 13.021], [10.188, 4.301, 6.335], [6.702, 4.078, 12.896], [1.618, 2.688, 5.494], [0.97, 7.788, 8.696], [1.21, 6.211, 8.873], [8.321, 1.217, 10.645], [4.386, 8.223, 7.42], [6.76, 4.751, 10.228], [6.209, 0.022, 7.339], [9.629, 0.793, 9.76], [0.701, 8.116, 7.161], [10.209, 9.089, 5.143], [10.372, 4.126, 9.743], [2.145, 3.355, 11.753], [6.171, 10.5, 5.709], [0.667, 1.459, 7.599], [8.707, 6.352, 9.892], [2.709, 4.117, 13.052], [3.937, 6.918, 9.839], [5.818, 1.536, 5.248], [7.659, 10.104, 5.133], [1.819, 3.884, 7.85], [4.148, 8.184, 5.798], [5.887, 1.155, 8.449], [1.2, 8.951, 5.857], [4.926, 4.071, 5.695], [9.696, 1.158, 8.19], [5.078, 9.391, 5.208], [9.315, 4.922, 12.167], [5.876, 4.56, 11.573], [1.77, 10.483, 5.869], [5.759, 2.565, 7.658], [3.649, 8.258, 14.798], [4.303, 2.479, 23.442], [0.302, 9.483, 21.854], [6.702, 0.878, 20.168], [9.417, 0.391, 15.34], [7.705, 7.738, 18.24], [6.969, 7.729, 22.339], [1.548, 0.719, 20.173], [4.305, 5.978, 23.441], [3.16, 0.73, 23.864], [8.845, 7.421, 16.33], [5.602, 7.728, 23.812], [1.154, 0.061, 17.064], [0.305, 5.981, 21.854], [5.553, 9.482, 21.856], [1.466, 2.842, 18.214], [0.35, 4.229, 23.809], [8.079, 2.479, 22.051], [8.081, 5.98, 22.049], [3.114, 3.972, 14.974], [7.76, 9.838, 17.473], [9.769, 8.743, 18.486], [3.649, 3.521, 16.998], [2.755, 4.541, 18.514], [1.223, 5.879, 18.074], [9.538, 0.67, 19.804], [8.409, 4.23, 23.862], [0.351, 6.212, 16.146], [5.55, 2.481, 21.855], [3.161, 7.73, 23.863], [6.774, 2.624, 18.152], [1.214, 7.758, 20.214], [0.3, 2.478, 21.851], [9.554, 2.478, 23.438], [3.158, 4.23, 23.867], [2.489, 5.756, 15.813], [5.6, 4.228, 23.811], [9.557, 9.478, 23.442], [4.035, 1.45, 18.662], [9.554, 5.978, 23.439], [0.353, 0.73, 23.811], [5.61, 5.789, 19.703], [1.718, 4.23, 22.338], [2.831, 9.48, 22.052], [2.737, 1.667, 17.194], [5.553, 5.979, 21.854], [6.676, 7.576, 19.961], [9.544, 4.068, 19.793], [6.788, 5.732, 17.966], [8.411, 0.731, 23.866], [4.305, 9.48, 23.441], [6.968, 0.73, 22.34], [1.531, 4.337, 20.223], [0.191, 5.961, 19.795], [9.769, 9.448, 16.522], [8.967, 6.31, 18.929], [2.828, 2.48, 22.053], [2.832, 5.978, 22.052], [5.4, 2.434, 19.688], [5.601, 0.731, 23.813], [1.717, 0.729, 22.337], [4.197, 7.038, 16.53], [7.239, 4.44, 15.488], [8.08, 9.48, 22.058], [1.719, 7.73, 22.338], [9.595, 4.726, 16.732], [8.41, 7.727, 23.866], [0.352, 7.731, 23.81], [6.967, 4.23, 22.338], [5.848, 8.881, 13.143], [8.249, 4.276, 18.264], [0.2, 2.418, 19.684], [6.82, 4.235, 20.162], [1.683, 2.716, 15.436], [6.186, 7.744, 16.626], [5.625, 0.49, 14.398], [7.94, 6.721, 13.621], [4.51, 7.348, 13.164], [5.142, 6.175, 14.769], [8.57, 2.735, 11.097], [4.097, 6.135, 18.342], [2.404, 9.394, 15.898], [9.288, 2.315, 17.842], [0.74, 8.253, 15.735], [4.941, 3.026, 14.602], [9.717, 2.579, 15.377], [0.44, 9.602, 19.814], [3.281, 8.512, 17.39], [7.157, 6.436, 15.379], [6.334, 9.688, 11.347], [7.928, 0.963, 18.601], [7.32, 2.068, 14.58], [3.567, 0.521, 15.641], [4.248, 4.141, 19.839], [10.415, 5.946, 14.239]]}, "structure_after_r2SCAN": {"cell_angstrom": [10.5, 10.5, 29.0], "elements": "Si O Si O O Si Si O Si O O O O Si O Si O O O O Si O Si O O Si Si Si O O O O Si O O Si O O O Si O O O Si O Si O O O O O O O Si Si O O O O O O O Si Si Si O Si O O Si O O O Hf O O O Hf Hf O Hf O O O O O O O O O O Hf O O O Hf O O O Hf O O O O O Hf O O O Hf O Hf O Hf Hf O Hf O O O O O Hf Hf O Hf Hf O O O Hf O Hf Hf O O Hf O O O Hf O Hf Hf O O O La O Sn O O O Sn O O O La Sn O Sn Sn Sn O O O O", "tags": "00001100011011111111101000011110101011010100110101001100111000000000110012211121221212212221111111212211222122122122121112221111221221122122211111111111111111111111111", "positions_angstrom": [[4.75, 7.036, 8.481], [2.42, 5.132, 5.735], [0.911, 1.338, 6.0], [9.968, 1.146, 5.231], [7.87, 0.368, 11.935], [7.431, 5.736, 9.136], [4.015, 5.354, 6.112], [6.361, 6.863, 8.691], [9.177, 10.267, 5.664], [10.18, 8.359, 9.477], [4.75, 9.251, 10.221], [8.077, 5.046, 7.833], [0.567, 3.038, 12.028], [4.396, 1.798, 10.958], [4.937, 3.298, 11.162], [9.086, 7.784, 10.494], [2.315, 4.32, 10.436], [9.807, 7.513, 11.944], [4.57, 1.254, 9.429], [2.167, 8.675, 9.417], [1.336, 4.644, 9.201], [4.184, 5.686, 7.721], [3.41, 8.337, 10.413], [8.884, 2.545, 7.945], [4.571, 6.675, 5.324], [6.017, 2.934, 6.087], [1.333, 4.062, 6.328], [6.584, 3.489, 14.321], [3.085, 8.13, 11.985], [5.14, 5.926, 11.922], [5.16, 0.812, 12.028], [9.097, 10.41, 7.304], [9.83, 3.736, 11.206], [2.568, 8.235, 5.343], [2.835, 1.906, 11.403], [8.727, 3.839, 6.972], [7.736, 8.625, 10.496], [7.038, 0.991, 9.615], [7.56, 3.459, 5.883], [9.433, 6.312, 12.969], [10.188, 4.301, 6.335], [6.745, 4.109, 12.845], [1.618, 2.688, 5.494], [0.97, 7.788, 8.696], [1.211, 6.215, 8.884], [8.322, 1.215, 10.647], [4.386, 8.223, 7.42], [6.747, 4.72, 10.183], [6.209, 0.022, 7.339], [9.624, 0.791, 9.76], [0.701, 8.116, 7.161], [10.209, 9.089, 5.143], [10.379, 4.118, 9.73], [2.157, 3.352, 11.732], [6.171, 10.5, 5.709], [0.667, 1.459, 7.599], [8.688, 6.345, 9.906], [2.756, 4.114, 13.009], [3.924, 6.923, 9.83], [5.818, 1.536, 5.248], [7.659, 10.104, 5.133], [1.819, 3.884, 7.85], [4.148, 8.184, 5.798], [5.887, 1.155, 8.449], [1.2, 8.951, 5.857], [4.926, 4.071, 5.695], [9.696, 1.158, 8.19], [5.078, 9.391, 5.208], [9.327, 4.931, 12.14], [5.88, 4.556, 11.538], [1.77, 10.483, 5.869], [5.759, 2.565, 7.658], [3.666, 8.284, 14.716], [4.359, 2.55, 23.298], [0.359, 9.554, 21.709], [6.781, 0.945, 20.03], [9.575, 0.448, 15.199], [7.765, 7.826, 18.12], [7.025, 7.8, 22.195], [1.613, 0.789, 20.022], [4.362, 6.049, 23.297], [3.216, 0.801, 23.72], [8.902, 7.474, 16.218], [5.658, 7.799, 23.667], [1.211, 0.092, 17.007], [0.361, 6.052, 21.709], [5.61, 9.553, 21.711], [1.54, 2.896, 18.105], [0.406, 4.3, 23.664], [8.135, 2.55, 21.906], [8.138, 6.051, 21.904], [3.224, 4.014, 14.913], [7.817, 9.921, 17.303], [9.783, 8.828, 18.38], [3.74, 3.544, 16.918], [2.817, 4.603, 18.396], [1.286, 5.951, 17.957], [9.598, 0.727, 19.67], [8.466, 4.301, 23.717], [0.42, 6.274, 16.044], [5.607, 2.552, 21.711], [3.218, 7.801, 23.719], [6.845, 2.689, 18.018], [1.261, 7.83, 20.068], [0.356, 2.549, 21.706], [9.611, 2.549, 23.294], [3.215, 4.301, 23.722], [2.566, 5.786, 15.735], [5.657, 4.3, 23.667], [9.614, 9.55, 23.298], [4.134, 1.468, 18.564], [9.61, 6.049, 23.294], [0.409, 0.802, 23.666], [5.675, 5.856, 19.568], [1.774, 4.301, 22.193], [2.888, 9.552, 21.907], [2.814, 1.698, 17.125], [5.61, 6.05, 21.71], [6.745, 7.636, 19.827], [9.616, 4.141, 19.639], [6.843, 5.81, 17.806], [8.468, 0.802, 23.722], [4.361, 9.551, 23.296], [7.024, 0.801, 22.196], [1.596, 4.419, 20.089], [0.241, 6.023, 19.659], [9.823, 9.502, 16.391], [9.024, 6.369, 18.779], [2.885, 2.552, 21.908], [2.888, 6.05, 21.907], [5.474, 2.5, 19.556], [5.658, 0.802, 23.668], [1.774, 0.8, 22.192], [4.24, 7.115, 16.454], [7.296, 4.474, 15.427], [8.136, 9.551, 21.913], [1.776, 7.801, 22.193], [9.682, 4.765, 16.599], [8.467, 7.798, 23.721], [0.408, 7.802, 23.665], [7.024, 4.301, 22.193], [5.893, 8.864, 13.09], [8.309, 4.342, 18.116], [0.245, 2.479, 19.543], [6.893, 4.312, 20.014], [1.787, 2.747, 15.356], [6.228, 7.843, 16.505], [5.718, 0.503, 14.351], [7.992, 6.738, 13.582], [4.537, 7.364, 13.106], [5.174, 6.194, 14.714], [8.584, 2.732, 11.098], [4.145, 6.213, 18.251], [2.448, 9.458, 15.79], [9.357, 2.375, 17.726], [0.798, 8.305, 15.622], [5.027, 3.04, 14.55], [9.851, 2.645, 15.22], [0.514, 9.672, 19.662], [3.325, 8.592, 17.294], [7.186, 6.469, 15.325], [6.341, 9.699, 11.298], [7.994, 1.024, 18.461], [7.406, 2.102, 14.511], [3.639, 0.559, 15.563], [4.321, 4.199, 19.702], [10.507, 5.977, 14.142]]}, "run_times": ["melt and quench of 2 cells with the learned potential PET-MAD, 64 runs (167 atoms): 2,199 to 6,487 s each on 4 vCPUs (AMD EPYC, Intel Xeon).", "r²SCAN relaxation, 127 runs (167 atoms): 126 to 1,233 s each on 16 vCPUs (AMD EPYC, Intel Xeon).", "HSE06 single point, 4 runs (167 atoms): 661 to 1,401 s each on 16 vCPUs (AMD EPYC, Intel Xeon)."]}